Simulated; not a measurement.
{"series": "Binding of L, with a charge of −1, to give W(V) with 6 × L, at a net charge of −1", "what_changes": "the ligand L", "about": "These values are gathered from the members' own records, and the series may have further members that aren't given here. A pair of members is compared in the methods that have both. The methods disagree on it if two put it in opposite orders, each by more than any stated margin, and it's otherwise too close to tell if one is within that margin. Signs are counted likewise. A percentage is null where the mean size is within the margin. Agreement between methods doesn't show that they're right.", "quantities": [{"quantity": "log₁₀ K of binding, with no outer waters", "methods_and_checks": ["Single points in def2-TZVPD and SMD water, with any CCSD(T) in a local approximation (DLPNO) and near its basis limit, on B3LYP-D4's structures and vibrations of the lowest forms that a learned potential proposed, at 25 °C. Each species' form was chosen by ωB97M-V, allowing for outer waters, and so needn't be its lowest without them, or in another method. Against 553 binding constants that were measured, or follow from measured constants, ωB97M-V's values with no outer waters were 9.3 powers of ten off on average (185% of their mean size), with a mean error of +9.3. The other methods' average misses were: PBE0-D3(BJ) 10.0, r²SCAN-D4 10.1, LC-ωPBE-D3(BJ) 10.4, CCSD(T) 9.1 (on 188). Between like-charged cases that differ only in the ion or the ligand, the 2741 changes were off by 121% of their measured mean size, and 93% of the 1754 of a power of ten or more had the right sign. Within one oxidation state, the 2708 changes were off by 120% of their measured mean size, and 93% of the 1736 of a power of ten or more had the right sign. The check of ωB97M-V, whose marks were 2 powers of ten, 50% and 85%, was missed."], "members": [{"member": "chloride, as Cl⁻", "note": "[WCl₅(H₂O)] + Cl⁻ ⇌ [WCl₆]⁻ + H₂O. Its record lists a doubt.", "ωB97M-V": 10.7, "PBE0-D3(BJ)": 11.8, "r²SCAN-D4": 11.6, "LC-ωPBE-D3(BJ)": 11.0}, {"member": "fluoride, as F⁻", "note": "[WF₅(H₂O)] + F⁻ ⇌ [WF₆]⁻ + H₂O. Its record lists a doubt.", "ωB97M-V": 24.1, "PBE0-D3(BJ)": 24.3, "r²SCAN-D4": 25.4, "LC-ωPBE-D3(BJ)": 23.3}], "agreement": {"margin": 0.5, "all methods": {"on_each_member's_sign": {"agree": 2, "disagree": 0}, "on_each_pair's_order": {"agree": 1, "disagree": 0}}, "PBE0-D3(BJ) against ωB97M-V": {"on_each_member's_sign": {"agree": 2, "disagree": 0}, "on_each_pair's_order": {"agree": 1, "disagree": 0}, "mean_difference": 0.65, "mean_absolute_difference_as_percent_of_the_mean_size": 3.7, "mean_absolute_difference_in_changes_between_members_as_percent_of_their_mean_size": 6.7}, "r²SCAN-D4 against ωB97M-V": {"on_each_member's_sign": {"agree": 2, "disagree": 0}, "on_each_pair's_order": {"agree": 1, "disagree": 0}, "mean_difference": 1.1, "mean_absolute_difference_as_percent_of_the_mean_size": 6.3, "mean_absolute_difference_in_changes_between_members_as_percent_of_their_mean_size": 3.0}, "LC-ωPBE-D3(BJ) against ωB97M-V": {"on_each_member's_sign": {"agree": 2, "disagree": 0}, "on_each_pair's_order": {"agree": 1, "disagree": 0}, "mean_difference": -0.25, "mean_absolute_difference_as_percent_of_the_mean_size": 3.2, "mean_absolute_difference_in_changes_between_members_as_percent_of_their_mean_size": 8.2}}}, {"quantity": "the product's shortest bond from the centre to that ligand, in Å", "methods_and_checks": ["B3LYP-D4 in C-PCM water, with no outer waters. Each species' form was chosen by ωB97M-V, allowing for outer waters, and so needn't be its lowest without them, or in another method."], "members": [{"member": "chloride, as Cl⁻", "note": "In [WCl₆]⁻.", "B3LYP-D4": 2.358}, {"member": "fluoride, as F⁻", "note": "In [WF₆]⁻.", "B3LYP-D4": 1.901}]}]}